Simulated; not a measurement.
{"formula": "Ca2NiZn", "space_group": "R3m", "property": "one free layer's structure and bands, and the energy to peel it off the crystal", "method": {"name": "r²SCAN+rVV10", "program": "dft", "known_error": "In our tests its exfoliation energies lay within the wide scatter of measurements for three crystals and 35% under the one measurement for a fourth, and of gapless layers only graphene has been compared, whose work function it put 0.3 eV too low."}, "notes": ["The layer's values leave out spin–orbit coupling.", "The layer was relaxed with about 14 Å of vacuum between its images, keeping its symmetry, and wasn't tested for distortions or unstable vibrations. Its cell is converged to about 0.3% by its stress, with any steps made between relaxations in fixed cells.", "The space group and the ground state are the bulk crystal's, as are the sizes of the errors in the later notes, though their warnings about the method hold for the layer too."], "caution": "Some of these results are doubtful; see the notes after them.", "structure": {"free_layer": {"layer_group_in_its_standard_setting": "p-6m2", "cell": {"a": 4.139, "b": 4.139, "gamma": 120.0}, "columns": ["element", "x", "y", "height_Å"], "atoms": [["Ca", 0.0, 0.0, -1.826], ["Ca", 0.0, 0.0, 1.826], ["Ni", 0.3333, 0.6667, 0.0], ["Zn", 0.6667, 0.3333, 0.0]], "relaxed_in": "r²SCAN+rVV10"}, "bulk_crystal": {"cell": {"a": 4.107, "c": 21.632}, "sites": [["Ca", "3a", 0, 0, 0], ["Ca", "3a", 0, 0, 0.1754], ["Ni", "3a", 0, 0, 0.4206], ["Zn", "3a", 0, 0, 0.7545]], "relaxed_in": "r²SCAN+rVV10", "starting_structure": "a calculated one from the Alexandria database"}}, "values": {"exfoliation_energy_meV_per_Å2": 50.5, "exfoliation_energy_meV_per_atom": 184, "layer_band_gap_eV": 0.0, "layer_states_at_fermi_level_per_eV_per_atom": 0.49, "layer_work_function_eV": 3.05, "layer_magnetic_order": "none", "layer_thickness_between_outermost_nuclei_Å": 3.65, "layer_strain_when_freed_percent": 0.8, "layer_spacing_in_the_crystal_Å": 7.21, "shortest_contact_between_layers_Å": 4.16}, "ground_state": {"method": "r²SCAN+rVV10", "program": "dft", "energy_above_hull_meV_per_atom": 15, "magnetic_order": "none"}, "notes_on_the_results": {"notes": ["Those differ slightly, which adds to the error of any difference between the runs, and can by itself fail a check.", "The shortest contact between the crystal's layers is Ca–Ca, which may be partly a chemical bond, unlike those in the van der Waals crystals of our tests."]}, "run_times": {"this_property": ["r²SCAN+rVV10 single point (4 atoms, 1,764 k-points): 47 s on 4 vCPUs (AMD EPYC).", "r²SCAN+rVV10 single point (4 atoms, 1,764 k-points): 24 s on 16 vCPUs (AMD EPYC).", "r²SCAN+rVV10 single point, 4 runs (4 atoms, 196 k-points, cell with vacuum): from 18 s to 80 s (spin-polarised) on 4 vCPUs (AMD EPYC), summing to 3.2 min.", "r²SCAN+rVV10 relaxation in a fixed cell, 3 runs (4 atoms, 196 k-points, cell with vacuum, 3 steps): 48 to 52 s each on 4 vCPUs (AMD EPYC), summing to 2.5 min.", "r²SCAN+rVV10 single point with band energies (4 atoms, 196 k-points, bands at 96 k-points, cell with vacuum): 40 s on 4 vCPUs (AMD EPYC).", "Together these used 35 vCPU-minutes."]}}